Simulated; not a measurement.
{"subject": "Diffusion of one Au adatom on bare θ-TaN(0001), ending in Ta", "series": ["Adatoms on bare θ-TaN(0001), ending in Ta, in which the adatom changes", "Au adatoms on bare faces of compounds and semiconductors, in which the substrate changes"], "substrate": "The cell has Ta₄₈N₃₆ and one adatom, in 10.15 × 10.15 Å at 120°, and is 24.1 Å high. The slab was cut from the bulk crystal, with 7 atomic layers, and Ta outermost on both sides. The lowest 3 are held at the bulk's places. Its lattice constants are r²SCAN+rVV10's. θ-TaN has the structure of WC, and isn't the usual hexagonal phase, ε. Barrier films are mostly cubic or amorphous. The clean slab was relaxed in each semilocal method, also from one random shake, which found nothing lower by over 0.02 eV.", "method": {"rev-vdW-DF2": "Plane-wave PAW in the DFT code, with a cutoff of 510 eV (the middle of a smooth one), 3 × 3 k-points centred on Γ, Gaussian smearing of 0.15 eV extrapolated to zero, and a dipole correction. Sites and saddles were run without spin, unless a test of each found a lower magnetic state. Each site and saddle is converged to 0.03 eV/Å on DFT's own forces, and each saddle's DFT curvature along its path is negative or nearly zero, unless a doubt says otherwise. Forces had an SCF tolerance of 1e-6 eV an atom, which is looser than the default. Each energy had the default, and the program's search for lower electronic states. In a magnetic slab that search keeps the order of the slab's moments.", "r²SCAN+rVV10": "Converged in the same way in the same cell, with a cutoff of 510 eV. Its points began at rev-vdW-DF2's, and it had no search of its own for other sites or paths.", "RPBE": "Converged in the same way in the same cell, with a cutoff of 510 eV. Its points began at rev-vdW-DF2's, and it had no search of its own for other sites or paths.", "search": "The learned potential PET-MAD-S v1.6.0 and then PET-OMat-S v1.0.0, corrected to this case's 23 rev-vdW-DF2 points, proposed the structures. From 6 unlike places it found 2 sites and traced 2 paths between sites. Exchange with the surface's atoms isn't covered. Every energy here is DFT's, but which sites a saddle joins, and the stability of each point in other directions, rest on that corrected potential.", "left_out": "The energies have no zero-point or thermal part, and no spin–orbit coupling. The cell is neutral, and the surface has no defects but those named."}, "known_errors": ["Against 87 measured barriers on flat faces, mostly of metals, r²SCAN+rVV10's median error is 26% (0.08 eV), more often too high than too low, which misses our mark of 20%. Between cases that share an adatom or a substrate and differ by over 0.1 eV, it has the right order in 169 of 186 pairs, with a mean error of 47% of the mean difference. The measurements have errors too, and those of different laboratories sometimes differ severalfold. Only 9 of them aren't on metals (Ge(001), Si(001), TiO2(110), graphene), and there the median error is 31% (0.09 eV), or 26% in PBEsol.", "Against 26 measured adsorption energies of metal atoms, nearly all on metals, r²SCAN+rVV10's median error is 26% (0.53 eV; always guessing the measured median gives 15%), and it binds too strongly in 21. That misses our mark of 10%.", "A harder search from other starts, begun on another potential, was made for 19 random cases of this sort (4 slower ones, on the less symmetric faces above all, had not ended, and may do worse). It changed 1 of 18 barriers by over 0.03 eV (+0.12 eV), and 3 more had a value in only one of the searches. Rearranged structures are only met by chance, and it met one over 0.1 eV below the usual search's lowest in 4 of those cases. In one its lowest site was 0.1 eV (3%) lower.", "Thicker or wider slabs of this sort weren't tried with an adatom."], "meanings": "An adsorption energy is from the clean slab and the free atom, and is negative where the atom binds. A barrier for hopping is the highest saddle on the lowest route that was found from the adatom's lowest site to a copy of it, less that site's energy. A structure counts as rearranged, and not as a site, if an atom of the slab has left its place, or if the adatom lies over 2 Å below where it would touch the slab from above (by covalent radii).", "doubts": ["Some of these results are doubtful; see the notes after them."], "energies_eV": {"barrier for hopping, in the easiest direction": {"rev-vdW-DF2": 0.289, "r²SCAN+rVV10": 0.317, "RPBE": 0.241}, "adsorption energy": {"rev-vdW-DF2": -4.333, "r²SCAN+rVV10": -4.724, "RPBE": -3.62}}, "agreement_between_methods": ["The barrier for hopping spans 0.076 eV among these 3 methods, or 27% of their mean size.", "The adsorption energy spans 1.104 eV among these 3 methods, or 26% of their mean size.", "They agree on the sign of each energy that more than one of them gives."], "rates_per_second": {"about": "At 25, 100, 250 and 400 °C, for crossing one copy of that saddle from the site that its barrier counts from, by transition-state theory with no tunnelling or recrossing. Every method takes rev-vdW-DF2's prefactors, which treat the adatom alone, on a held slab, as a quantum harmonic oscillator. The prefactors haven't been checked against measurements, and an error of 0.1 eV in a barrier changes a rate 49-fold at 25 °C and 5.6-fold at 400 °C.", "hopping, in the easiest direction": {"prefactor": "1.4e12, 1.4e12, 1.4e12, 1.4e12 (from vibrations of 1.7, 1.7 and 3.6 THz at the site, and 2.1 and 3.6 THz across the saddle)", "rev-vdW-DF2": "1.9e7, 1.8e8, 2.4e9, 9.9e9", "r²SCAN+rVV10": "6.3e6, 7.6e7, 1.3e9, 6.1e9", "RPBE": "1.2e8, 8.0e8, 6.9e9, 2.3e10", "fastest_over_slowest": "19, 11, 5.4, 3.7"}}, "routes_in_rev-vdW-DF2": {"barrier for hopping, in the easiest direction": "Routes of this height span the whole plane. On the corrected potential one of them has 1 move, of 2.9 Å, and advances by (0.0, -2.9) Å."}, "sites_and_saddles_in_rev-vdW-DF2": {"lowest site": {"nearest_neighbours_A": "3 Ta at 2.71", "height_over_the_clean_slab's_outermost_atom_A": 2.09, "most_displaced_atom_of_the_slab": "Ta, by 0.05 Å", "adatom's_Bader_charge_e": -0.64, "adatom's_Hirshfeld_moment_muB": 0.0, "change_in_the_work_function_eV": -0.38, "atoms_around_the_adatom_A": "Au 0.00 0.00 0.00; Ta -0.87 1.51 -2.08; Ta 1.74 0.00 -2.08; Ta -0.87 -1.51 -2.08; N 0.00 0.00 -3.53; Ta 1.70 2.94 -2.08; Ta -3.39 0.00 -2.08; Ta 1.70 -2.94 -2.08"}, "saddle of the hop": {"energy_over_the_lowest_site_eV": 0.289, "nearest_neighbours_A": "2 Ta at 2.65", "height_over_the_clean_slab's_outermost_atom_A": 2.17, "most_displaced_atom_of_the_slab": "Ta, by 0.05 Å", "adatom's_Bader_charge_e": -0.64, "adatom's_Hirshfeld_moment_muB": 0.0, "change_in_the_work_function_eV": -0.34, "adatom's_rough_share_of_the_motion_along_the_path": 0.97, "atoms_around_the_adatom_A": "Au 0.00 0.00 0.00; Ta 1.23 -0.88 -2.17; Ta -1.39 0.63 -2.17; Ta 1.19 2.06 -2.14; Ta -1.36 -2.35 -2.15; N -0.51 -0.87 -3.62"}, "other site 1": {"energy_over_the_lowest_site_eV": 0.192, "nearest_neighbours_A": "3 Ta at 2.74", "height_over_the_clean_slab's_outermost_atom_A": 2.16, "most_displaced_atom_of_the_slab": "Ta, by 0.03 Å", "adatom's_Bader_charge_e": -0.66, "adatom's_Hirshfeld_moment_muB": 0.0, "change_in_the_work_function_eV": -0.32, "atoms_around_the_adatom_A": "Au 0.00 0.00 0.00; Ta 0.86 1.48 -2.13; Ta 0.86 -1.49 -2.13; Ta -1.71 0.00 -2.13; N 1.70 0.00 -3.62; N -0.85 1.47 -3.62; N -0.85 -1.47 -3.62; Ta 3.40 0.00 -2.16; Ta -1.70 2.95 -2.16; Ta -1.70 -2.95 -2.16"}}, "clean_surface": {"work_function_eV": {"rev-vdW-DF2": 5.22, "r²SCAN+rVV10": 5.22, "RPBE": 4.92}, "top_layer's_d_band_centre_from_the_Fermi_level_eV": {"rev-vdW-DF2": {"Ta": 1.27}}, "largest_Hirshfeld_moment_of_an_atom_muB": {"rev-vdW-DF2": 0.0, "r²SCAN+rVV10": 0.32, "RPBE": 0.0}}, "free_atom": {"moment_muB": {"rev-vdW-DF2": 1.0, "r²SCAN+rVV10": 1.0, "RPBE": 1.0}}, "notes_on_the_results": {"doubts": ["For the clean slab, the program warned in r²SCAN+rVV10 that a lower magnetic order may exist.", "For the other site 1 and clean slab, the program warned in r²SCAN+rVV10 that it couldn't confirm the electronic state as the lowest.", "The clean slab is magnetic in r²SCAN+rVV10 (up to 0.32 μB on an atom), but not in rev-vdW-DF2 and RPBE. That magnetism may be an error of the functional, which its values then carry."]}, "run_times": ["r²SCAN+rVV10 relaxation of a clean slab (84 atoms): 3,736 s on 16 vCPUs (AMD EPYC).", "rev-vdW-DF2 relaxation of a clean slab, 2 runs (84 atoms): 76 to 416 s each on 16 vCPUs (AMD EPYC).", "search for sites and paths on the learned potential PET-MAD-S v1.6.0 (85 atoms): 123 s on 8 vCPUs (AMD EPYC).", "rev-vdW-DF2 single points that steer the search in the DFT code, 2 runs (85 atoms): 112 to 166 s each on 16 vCPUs (AMD EPYC).", "search for sites and paths on the learned potential PET-OMat-S v1.0.0, corrected to the DFT points so far, 3 runs (85 atoms): 101 to 135 s each on 8 vCPUs (AMD EPYC).", "rev-vdW-DF2 points that settle a minimum, and its search for lower states, in the DFT code, 2 runs (85 atoms): 649 to 1,813 s each on 16 vCPUs (AMD EPYC, Intel Xeon).", "rev-vdW-DF2 points that settle a saddle, and its search for lower states, in the DFT code (85 atoms): 1,155 s on 16 vCPUs (AMD EPYC).", "rev-vdW-DF2 single point of a clean slab, with the search for lower states, in the DFT code (84 atoms): 363 s on 16 vCPUs (AMD EPYC).", "rev-vdW-DF2 states of a free atom in the DFT code (1 atoms): 26 s on 8 vCPUs (AMD EPYC).", "rev-vdW-DF2 single points for the adatom's vibrations in the DFT code, 2 runs (85 atoms): 380 to 471 s each on 16 vCPUs (Intel Xeon).", "r²SCAN+rVV10 single point of a clean slab, with the search for lower states, in the DFT code (84 atoms): 2,567 s on 16 vCPUs (AMD EPYC).", "r²SCAN+rVV10 states of a free atom in the DFT code (1 atoms): 33 s on 8 vCPUs (AMD EPYC).", "r²SCAN+rVV10 points that settle a minimum, and its search for lower states, in the DFT code, 2 runs (85 atoms): 4,027 to 5,460 s each on 16 vCPUs (Intel Xeon 6975P-C).", "r²SCAN+rVV10 points that settle a saddle, and its search for lower states, in the DFT code (85 atoms): 5,639 s on 16 vCPUs (Intel Xeon).", "RPBE relaxation of a clean slab, 2 runs (84 atoms): 134 to 441 s each on 16 vCPUs (AMD EPYC).", "RPBE single point of a clean slab, with the search for lower states, in the DFT code (84 atoms): 514 s on 16 vCPUs (AMD EPYC).", "RPBE states of a free atom in the DFT code (1 atoms): 12 s on 8 vCPUs (AMD EPYC).", "RPBE points that settle a minimum, and its search for lower states, in the DFT code, 2 runs (85 atoms): 804 to 1,041 s each on 16 vCPUs (Intel Xeon, Intel Xeon 6975P-C).", "RPBE points that settle a saddle, and its search for lower states, in the DFT code (85 atoms): 1,187 s on 16 vCPUs (Intel Xeon)."]}